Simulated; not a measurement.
{"material": "ScCu on InGaAs₂(110)", "family": "metallic compounds on III–V and II–VI semiconductors", "design": {"semiconductor": "InGaAs2", "face": "(110)", "contact": "ScCu"}, "name": "ScCu on InGaAs₂(110)", "semiconductor": "InGaAs2", "semiconductor_face": "(110)", "contact": "ScCu", "contact_structure": "relaxed from COD 1523972", "contact_space_group": "Pm-3m", "spin": "none, so any magnetic order is left out", "terminating_element": null, "segregated_element": null, "method": "Periodic cells of alternating semiconductor and contact, each with two interfaces and its own orientation of the contact, which takes the strain. The learned potential PET-MAD chose each cell's endings and arrangement. Our DFT code then relaxed all but the semiconductor's middle in r²SCAN (PAW, 480 eV). A barrier joins r²SCAN's Fermi level to the bulk's HSE06 band edges through the electrostatic potential in that middle, with spin–orbit coupling in the valence edge. It and the interface energy are means of the cell's two interfaces. The interface energy is against the bulk semiconductor and the strained contact, whose strain energy is the learned potential's, at the chemical potentials given, which are in the middle of any range that is left free, and against the pure element for any added atoms. That with no reservoir has each cell at the potentials that favour it least, of those that the two crystals allow with the difference between the two mixed elements held as given. A relaxation has settled once its forces are under 0.12 eV/Å and the next step promises under 0.03 eV, or once they are under 0.35 eV/Å and two steps have gained under 0.03 eV.", "check_against_measurements": {"summary": "This method failed its comparison with measurements on such contacts. Against 47 published barriers of cleanly laid contacts on III–V crystals, nearly all pure metals and two on an antimony-covered face, it was 0.30 eV off (root mean square), and 0.19 eV too low on average. The difference between two contacts on one crystal was 0.22 eV off, which is worse than the 0.17 eV of predicting none, though the difference between two semiconductors under one metal did beat that. These compounds, the ordered alloys and interface energies are unchecked. So these values are this method's, and aren't known to be a real contact's.", "properties": {}}, "notes": ["arsenic's chemical potential is against its layers as r²SCAN relaxed them, which lie much further apart than in grey arsenic", "every interface is clean and at 0 K; the search lets the outer 3 to 4 Å of each crystal mix, which for a reactive metal can take up most or all of the contact, as that may be only 11 Å thick", "the search is short and can miss the lowest arrangement, and the barriers have no image lowering or band bending", "the k-mesh is shifted to leave out the zone's centre, so states at a band's very edge aren't sampled; a negative barrier means that the Fermi level lies in the band, and its size is rough", "VASP supplied the band edges' small steps from the k-mesh to the true extrema, and the spin–orbit shift", "the two mixed elements' chemical potentials differ as the energies of formation of InAs and GaAs do, or as nearly as the contact allows", "InGaAs₂ is an ordered crystal, which stands for the alloy with equal parts"], "caution": "Some of these results are doubtful; see the notes after them.", "electron_barrier_eV": -0.16, "hole_barrier_eV": 0.67, "hse06_band_gap_eV": 0.52, "interface_energy_J_per_m2": -1.13, "interface_energy_with_no_reservoir_J_per_m2": -0.77, "values_are": "means over the cells", "cells_without_a_result": 0, "barrier_standard_error_eV": 0.07, "barrier_standard_error_is": "from the 0.14 eV by which such a contact's cells usually scatter", "chemical_potentials_against_the_elements_eV": {"In": -0.36, "Ga": -0.49, "As": -0.36, "Sc": -0.29, "Cu": -0.29}, "cells": [{"contact_face": "(100)", "contact_strains_percent": [5.4, -1.0], "area_angstrom2": 98.4, "formula": "As52Cu35Ga23In24Sc46", "electron_barrier_eV": -0.28, "hole_barrier_eV": 0.8, "interface_energy_J_per_m2": -1.22, "rough_electron_barriers_at_the_semiconductors_upper_and_lower_faces_from_the_field_in_its_middle_eV": [-0.15, -0.41], "depth_of_the_deepest_atom_whose_bonding_differs_from_the_bulks_angstrom": 4.3, "k_mesh": [4, 2, 1], "largest_force_eV_per_angstrom": 0.084, "relaxation_settled": true, "thickest_mixed_layer_angstrom": 4.9, "contact_atoms": 81, "contact_atoms_over_3.6_angstrom_from_the_semiconductors": 27, "structure_from_the_learned_potential": {"lattice_angstrom": [[4.154, 5.92, 0.0], [-12.462, 5.92, 0.0], [-6.566, 2.631, 39.304]], "species": ["Sc", "Sc", "Sc", "Sc", "Sc", "Sc", "Sc", "Sc", "Sc", "Cu", "Cu", "Cu", "As", "Cu", "Cu", "Cu", "As", "Ga", "Cu", "Cu", "Sc", "Sc", "Sc", "Sc", "Sc", "Sc", "Sc", "As", "As", "As", "Sc", "In", "Ga", "As", "As", "As", "In", "Sc", "In", "In", "Ga", "Ga", "As", "Ga", "Ga", "As", "As", "As", "As", "In", "As", "In", "As", "In", "As", "In", "Ga", "As", "Ga", "As", "Ga", "As", "Ga", "As", "As", "In", "As", "In", "As", "In", "As", "In", "Ga", "As", "Ga", "As", "Ga", "As", "Ga", "As", "As", "In", "As", "In", "As", "In", "As", "In", "Ga", "As", "Ga", "As", "Ga", "As", "Ga", "As", "As", "As", "As", "As", "In", "In", "In", "In", "Ga", "Ga", "Ga", "As", "Ga", "As", "As", "As", "In", "Sc", "As", "Sc", "Ga", "In", "In", "Sc", "In", "As", "As", "As", "As", "Sc", "Sc", "Sc", "Sc", "Sc", "Sc", "Sc", "Cu", "As", "As", "Cu", "Cu", "As", "Cu", "Cu", "Cu", "Cu", "Cu", "Cu", "Sc", "Sc", "Sc", "Sc", "Sc", "Sc", "Sc", "Sc", "Sc", "Cu", "Cu", "Cu", "Cu", "Cu", "Cu", "Cu", "Cu", "Cu", "Sc", "Sc", "Sc", "Sc", "Sc", "Sc", "Sc", "Sc", "Sc", "Cu", "Cu", "Cu", "Cu", "Cu", "Cu", "Cu", "Cu", "Cu"], "cartesian_positions_angstrom": [[1.091, 4.298, -15.464], [-5.478, 5.687, -15.455], [-11.772, 6.757, -15.22], [-1.712, 8.325, -15.164], [-2.204, 4.713, -15.242], [-8.059, 9.279, -15.201], [-4.894, 8.805, -15.196], [-8.694, 6.149, -15.16], [-2.574, 1.485, -14.817], [3.039, 5.12, -13.868], [-4.308, 4.096, -13.787], [-7.176, 4.508, -13.712], [-0.397, 2.894, -13.705], [-10.133, 8.502, -13.662], [-3.642, 6.676, -13.719], [-6.626, 7.133, -13.578], [-6.45, 10.72, -13.448], [-1.057, 6.274, -13.343], [-2.117, 8.547, -12.439], [-3.922, 2.19, -12.582], [0.997, 4.743, -12.185], [0.106, 0.906, -11.966], [-4.692, 8.877, -11.941], [-9.05, 6.297, -11.856], [-2.217, 4.152, -11.807], [-8.294, 9.508, -11.786], [-5.471, 5.219, -11.662], [-3.228, 6.683, -11.243], [-6.807, 7.456, -11.154], [-2.334, 1.347, -11.149], [-0.726, 6.857, -10.362], [-10.518, 8.409, -10.071], [-0.156, 4.246, -9.665], [-7.751, 11.221, -9.668], [-8.515, 4.758, -9.536], [-4.299, 4.382, -9.301], [-2.447, 8.981, -9.442], [2.176, 5.495, -9.224], [-6.367, 9.026, -9.047], [-2.162, 2.879, -8.863], [-0.183, 5.629, -7.433], [-4.19, 5.853, -7.295], [-10.272, 7.524, -7.434], [-8.395, 5.944, -7.248], [-12.183, 6.034, -7.168], [-2.147, 7.252, -7.399], [-6.278, 7.222, -7.216], [2.067, 6.982, -7.017], [-8.308, 4.557, -5.193], [-6.231, 8.88, -5.193], [-4.154, 4.557, -5.193], [-6.231, 2.96, -5.193], [-8.308, 10.478, -5.193], [-10.385, 8.88, -5.193], [0.0, 4.557, -5.193], [-2.077, 2.96, -5.193], [-8.308, 5.92, -3.116], [-6.231, 7.283, -3.116], [-4.154, 5.92, -3.116], [-2.077, 7.283, -3.116], [-12.462, 5.92, -3.116], [-10.385, 7.283, -3.116], [0.0, 5.92, -3.116], [-2.077, 1.363, -3.116], [-8.308, 4.557, -1.038], [-6.231, 8.88, -1.038], [-4.154, 4.557, -1.038], [-6.231, 2.96, -1.038], [-8.308, 10.478, -1.038], [-10.385, 8.88, -1.038], [0.0, 4.557, -1.038], [-2.077, 2.96, -1.038], [-8.308, 5.92, 1.038], [-6.231, 7.283, 1.038], [-4.154, 5.92, 1.038], [-2.077, 7.283, 1.038], [-12.462, 5.92, 1.038], [-10.385, 7.283, 1.038], [0.0, 5.92, 1.038], [-2.077, 1.363, 1.038], [-8.308, 4.557, 3.116], [-6.231, 8.88, 3.116], [-4.154, 4.557, 3.116], [-2.077, 8.88, 3.116], [-8.308, 10.478, 3.116], [-10.385, 8.88, 3.116], [0.0, 4.557, 3.116], [-2.077, 2.96, 3.116], [-8.308, 5.92, 5.193], [-6.231, 7.283, 5.193], [-4.154, 5.92, 5.193], [-2.077, 7.283, 5.193], [-12.462, 5.92, 5.193], [-10.385, 7.283, 5.193], [0.0, 5.92, 5.193], [-2.077, 1.363, 5.193], [0.026, 4.519, 7.158], [-8.292, 10.445, 7.211], [-8.259, 4.557, 7.307], [-4.233, 4.566, 7.328], [-2.126, 3.027, 7.258], [-10.363, 8.824, 7.266], [-6.193, 8.862, 7.298], [-2.066, 8.774, 7.361], [0.079, 5.928, 9.148], [-8.504, 11.904, 9.149], [-8.09, 5.859, 9.386], [-2.113, 1.531, 9.447], [-4.23, 5.723, 9.537], [-2.079, 7.165, 9.502], [-10.506, 7.361, 9.557], [-6.194, 7.503, 9.563], [1.001, 3.865, 10.62], [-6.14, 10.912, 11.096], [-8.784, 10.429, 11.138], [-8.303, 7.838, 11.54], [-4.636, 4.655, 11.946], [-4.601, 8.286, 11.866], [-7.386, 4.928, 12.053], [-2.348, 6.355, 11.978], [-1.656, 1.476, 12.183], [-0.221, 8.073, 12.618], [-0.823, 4.233, 12.645], [-10.277, 6.788, 13.155], [-6.837, 8.801, 13.588], [-8.242, 11.165, 13.69], [-5.513, 6.479, 14.146], [0.702, 2.803, 14.305], [-2.017, 9.086, 14.387], [-2.844, 3.646, 14.366], [-0.204, 6.118, 14.5], [-5.043, 10.563, 14.578], [-8.736, 7.828, 14.766], [-2.907, 6.422, 14.8], [2.136, 5.102, 15.195], [-10.774, 6.628, 15.789], [-1.138, 1.362, 15.894], [-7.096, 5.368, 16.081], [-6.64, 8.617, 16.083], [-3.996, 8.212, 16.161], [-4.361, 4.709, 16.304], [-0.322, 7.98, 16.338], [-0.79, 3.897, 16.363], [-10.037, 9.067, 16.462], [-8.153, 10.792, 17.324], [-2.176, 6.172, 17.434], [1.03, 5.514, 17.612], [-8.673, 7.245, 17.633], [-5.006, 10.036, 17.78], [-5.54, 6.807, 17.829], [-2.657, 2.881, 17.827], [-6.016, 3.493, 17.882], [0.546, 2.08, 17.869], [2.785, 6.748, 19.325], [-9.902, 9.41, 19.083], [-10.448, 5.948, 19.413], [-0.374, 7.361, 19.288], [-0.871, 4.285, 19.223], [-3.636, 8.033, 19.299], [-4.054, 4.91, 19.138], [-7.022, 8.894, 19.165], [-7.447, 5.388, 19.551], [0.988, 5.413, 20.87], [0.599, 2.177, 20.867], [-8.29, 10.773, 20.809], [-2.3, 6.133, 20.798], [-2.672, 2.828, 20.925], [-5.512, 6.741, 20.86], [-5.871, 3.505, 20.928], [-8.681, 7.456, 20.886], [-5.056, 9.899, 21.068], [2.742, 6.809, 22.46], [-9.939, 9.468, 22.551], [-10.498, 5.99, 22.459], [-0.424, 7.358, 22.326], [-0.95, 4.29, 22.402], [-3.438, 8.023, 22.556], [-4.066, 4.859, 22.566], [-7.067, 8.99, 22.631], [-7.379, 5.367, 22.395]]}, "structure_relaxed_in_r2scan": {"lattice_angstrom": [[4.154, 5.92, 0.0], [-12.462, 5.92, 0.0], [-6.74, 2.723, 39.361]], "species": ["Sc", "Sc", "Sc", "Sc", "Sc", "Sc", "Sc", "Sc", "Sc", "Cu", "Cu", "Cu", "As", "Cu", "Cu", "Cu", "As", "Ga", "Cu", "Cu", "Sc", "Sc", "Sc", "Sc", "Sc", "Sc", "Sc", "As", "As", "As", "Sc", "In", "Ga", "As", "As", "As", "In", "Sc", "In", "In", "Ga", "Ga", "As", "Ga", "Ga", "As", "As", "As", "As", "In", "As", "In", "As", "In", "As", "In", "Ga", "As", "Ga", "As", "Ga", "As", "Ga", "As", "As", "In", "As", "In", "As", "In", "As", "In", "Ga", "As", "Ga", "As", "Ga", "As", "Ga", "As", "As", "In", "As", "In", "As", "In", "As", "In", "Ga", "As", "Ga", "As", "Ga", "As", "Ga", "As", "As", "As", "As", "As", "In", "In", "In", "In", "Ga", "Ga", "Ga", "As", "Ga", "As", "As", "As", "In", "Sc", "As", "Sc", "Ga", "In", "In", "Sc", "In", "As", "As", "As", "As", "Sc", "Sc", "Sc", "Sc", "Sc", "Sc", "Sc", "Cu", "As", "As", "Cu", "Cu", "As", "Cu", "Cu", "Cu", "Cu", "Cu", "Cu", "Sc", "Sc", "Sc", "Sc", "Sc", "Sc", "Sc", "Sc", "Sc", "Cu", "Cu", "Cu", "Cu", "Cu", "Cu", "Cu", "Cu", "Cu", "Sc", "Sc", "Sc", "Sc", "Sc", "Sc", "Sc", "Sc", "Sc", "Cu", "Cu", "Cu", "Cu", "Cu", "Cu", "Cu", "Cu", "Cu"], "cartesian_positions_angstrom": [[1.135, 4.191, -15.543], [-5.451, 5.982, -15.27], [-11.654, 6.717, -15.293], [-1.33, 8.66, -15.259], [-2.354, 4.548, -15.371], [-7.837, 9.214, -15.275], [-4.644, 8.922, -15.112], [-8.642, 6.166, -15.181], [-2.317, 1.309, -15.098], [3.213, 5.041, -13.934], [-4.398, 4.53, -13.374], [-7.116, 4.661, -13.634], [-0.295, 2.788, -13.79], [-9.911, 8.427, -13.851], [-3.148, 6.808, -13.958], [-6.892, 7.265, -13.442], [-6.479, 10.768, -13.412], [-0.614, 6.137, -13.906], [-2.018, 8.621, -12.665], [-3.805, 2.272, -13.083], [1.168, 4.627, -12.274], [0.058, 0.884, -11.97], [-4.574, 8.668, -11.861], [-9.046, 6.253, -11.791], [-2.018, 3.996, -12.056], [-8.263, 9.502, -11.788], [-5.866, 5.032, -11.218], [-3.483, 6.197, -11.664], [-6.819, 7.47, -11.041], [-2.456, 1.378, -11.284], [-0.918, 6.82, -11.099], [-10.624, 8.476, -10.079], [-0.256, 4.369, -9.752], [-7.797, 11.232, -9.632], [-8.382, 4.689, -9.52], [-4.474, 4.368, -9.062], [-2.43, 8.664, -9.399], [2.098, 5.599, -9.336], [-6.354, 9.107, -9.042], [-2.295, 2.965, -9.029], [-0.208, 5.623, -7.459], [-4.258, 5.89, -7.223], [-10.319, 7.536, -7.448], [-8.415, 5.955, -7.285], [-12.262, 6.077, -7.19], [-2.177, 7.187, -7.254], [-6.311, 7.272, -7.213], [2.021, 7.085, -7.134], [-8.308, 4.557, -5.193], [-6.231, 8.88, -5.193], [-4.154, 4.557, -5.193], [-6.231, 2.96, -5.193], [-8.308, 10.478, -5.193], [-10.385, 8.88, -5.193], [0.0, 4.557, -5.193], [-2.077, 2.96, -5.193], [-8.308, 5.92, -3.116], [-6.231, 7.283, -3.116], [-4.154, 5.92, -3.116], [-2.077, 7.283, -3.116], [-12.462, 5.92, -3.116], [-10.385, 7.283, -3.116], [0.0, 5.92, -3.116], [-2.077, 1.363, -3.116], [-8.308, 4.557, -1.038], [-6.231, 8.88, -1.038], [-4.154, 4.557, -1.038], [-6.231, 2.96, -1.038], [-8.308, 10.478, -1.038], [-10.385, 8.88, -1.038], [0.0, 4.557, -1.038], [-2.077, 2.96, -1.038], [-8.308, 5.92, 1.038], [-6.231, 7.283, 1.038], [-4.154, 5.92, 1.038], [-2.077, 7.283, 1.038], [-12.462, 5.92, 1.038], [-10.385, 7.283, 1.038], [0.0, 5.92, 1.038], [-2.077, 1.363, 1.038], [-8.308, 4.557, 3.116], [-6.231, 8.88, 3.116], [-4.154, 4.557, 3.116], [-2.077, 8.88, 3.116], [-8.308, 10.478, 3.116], [-10.385, 8.88, 3.116], [0.0, 4.557, 3.116], [-2.077, 2.96, 3.116], [-8.308, 5.92, 5.193], [-6.231, 7.283, 5.193], [-4.154, 5.92, 5.193], [-2.077, 7.283, 5.193], [-12.462, 5.92, 5.193], [-10.385, 7.283, 5.193], [0.0, 5.92, 5.193], [-2.077, 1.363, 5.193], [0.047, 4.541, 7.147], [-8.278, 10.461, 7.208], [-8.243, 4.556, 7.274], [-4.216, 4.545, 7.289], [-2.087, 3.03, 7.27], [-10.347, 8.824, 7.302], [-6.181, 8.864, 7.323], [-2.062, 8.765, 7.367], [0.076, 5.95, 9.165], [-8.51, 11.95, 9.138], [-8.07, 5.733, 9.439], [-2.125, 1.558, 9.461], [-4.224, 5.657, 9.538], [-2.098, 7.147, 9.475], [-10.586, 7.453, 9.603], [-6.175, 7.441, 9.542], [0.968, 3.914, 10.623], [-6.104, 10.942, 11.116], [-8.777, 10.415, 11.057], [-8.323, 7.796, 11.484], [-4.647, 4.648, 11.968], [-4.625, 8.248, 11.798], [-7.351, 4.84, 12.059], [-2.324, 6.381, 11.984], [-1.638, 1.496, 12.221], [-0.198, 8.055, 12.586], [-0.846, 4.242, 12.621], [-10.287, 6.791, 13.17], [-6.857, 8.776, 13.566], [-8.248, 11.148, 13.607], [-5.498, 6.47, 14.133], [0.61, 2.76, 14.278], [-1.979, 9.062, 14.436], [-2.868, 3.683, 14.36], [-0.16, 6.1, 14.474], [-5.02, 10.538, 14.508], [-8.866, 8.051, 14.751], [-2.878, 6.439, 14.778], [2.162, 5.069, 15.175], [-10.839, 6.627, 15.754], [-1.226, 1.359, 15.878], [-7.116, 5.384, 16.064], [-6.63, 8.564, 16.053], [-3.952, 8.149, 16.221], [-4.351, 4.758, 16.311], [-0.279, 7.967, 16.3], [-0.676, 3.833, 16.394], [-10.287, 9.059, 16.497], [-8.191, 10.682, 17.152], [-2.118, 6.157, 17.423], [1.062, 5.503, 17.67], [-8.757, 7.251, 17.543], [-4.989, 10.038, 17.7], [-5.622, 6.832, 17.844], [-2.65, 2.92, 17.769], [-5.97, 3.509, 17.876], [0.497, 1.935, 17.98], [2.63, 6.958, 19.467], [-9.912, 9.334, 19.009], [-10.338, 5.908, 19.473], [-0.333, 7.384, 19.309], [-0.791, 4.161, 19.329], [-3.585, 7.92, 19.106], [-4.015, 4.971, 19.022], [-7.119, 8.952, 18.958], [-7.585, 5.361, 19.577], [1.016, 5.43, 20.981], [0.663, 2.184, 21.064], [-8.328, 10.807, 20.729], [-2.269, 6.159, 20.77], [-2.772, 2.954, 20.912], [-5.461, 6.551, 20.826], [-5.976, 3.469, 20.932], [-8.623, 7.525, 20.836], [-5.145, 9.658, 20.928], [2.659, 7.063, 22.535], [-9.865, 9.67, 22.809], [-10.308, 5.778, 22.158], [-0.4, 7.385, 22.314], [-0.984, 4.289, 22.298], [-3.46, 7.925, 22.616], [-4.082, 4.962, 22.635], [-7.206, 9.068, 22.787], [-7.58, 5.366, 22.24]]}}, {"contact_face": "(110)", "contact_strains_percent": [5.6, 4.8], "area_angstrom2": 49.2, "formula": "As25Cu14Ga12In12Sc21", "electron_barrier_eV": -0.24, "hole_barrier_eV": 0.76, "interface_energy_J_per_m2": -1.27, "rough_electron_barriers_at_the_semiconductors_upper_and_lower_faces_from_the_field_in_its_middle_eV": [-0.29, -0.19], "depth_of_the_deepest_atom_whose_bonding_differs_from_the_bulks_angstrom": 4.2, "k_mesh": [4, 4, 1], "largest_force_eV_per_angstrom": 0.108, "relaxation_settled": true, "thickest_mixed_layer_angstrom": 3.2, "contact_atoms": 35, "contact_atoms_over_3.6_angstrom_from_the_semiconductors": 14, "structure_from_the_learned_potential": {"lattice_angstrom": [[0.0, 5.92, 0.0], [-8.308, 0.0, 0.0], [-3.167, 0.402, 37.365]], "species": ["Cu", "Cu", "Sc", "Cu", "Sc", "Sc", "Cu", "Sc", "As", "Ga", "Sc", "Ga", "As", "Sc", "As", "Sc", "As", "Sc", "In", "In", "Ga", "As", "Ga", "As", "As", "In", "As", "In", "Ga", "As", "Ga", "As", "As", "In", "As", "In", "Ga", "As", "Ga", "As", "As", "In", "As", "In", "Ga", "As", "Ga", "As", "As", "As", "In", "In", "Ga", "Ga", "As", "As", "As", "Sc", "Sc", "Sc", "In", "As", "In", "Sc", "As", "Cu", "Sc", "Cu", "Sc", "Sc", "Cu", "Cu", "Sc", "Sc", "Sc", "Cu", "Cu", "Cu", "Sc", "Sc", "Sc", "Cu", "Cu", "Cu"], "cartesian_positions_angstrom": [[-2.113, 5.957, -15.262], [-4.538, 4.155, -15.192], [-4.537, 1.202, -14.929], [-7.427, 2.058, -14.84], [-7.232, 4.924, -14.922], [-1.959, 3.338, -14.593], [-5.614, 3.014, -13.181], [-1.115, 0.718, -12.993], [-6.465, 0.616, -12.923], [-7.986, 3.14, -12.682], [-4.252, 5.11, -12.405], [-3.453, 2.191, -12.253], [-1.785, 4.413, -11.787], [-7.485, 5.091, -10.78], [-8.463, 1.694, -10.535], [-5.796, 2.042, -10.454], [-5.052, 5.288, -9.71], [-2.443, 6.282, -9.816], [-3.258, 3.282, -9.491], [-0.534, 3.471, -8.449], [-8.118, 5.897, -7.25], [-6.264, 1.638, -7.507], [-4.35, 6.03, -7.206], [-1.939, 1.28, -7.3], [-4.154, 4.557, -5.193], [-6.231, 2.96, -5.193], [-8.308, 4.557, -5.193], [-2.077, 2.96, -5.193], [-4.154, 0.0, -3.116], [-6.231, 1.363, -3.116], [-8.308, 0.0, -3.116], [-2.077, 1.363, -3.116], [-4.154, 4.557, -1.038], [-6.231, 2.96, -1.038], [-8.308, 4.557, -1.038], [-2.077, 2.96, -1.038], [-4.154, 0.0, 1.038], [-6.231, 1.363, 1.038], [-8.308, 0.0, 1.038], [-2.077, 1.363, 1.038], [-4.154, 4.557, 3.116], [-6.231, 2.96, 3.116], [-8.308, 4.557, 3.116], [-2.077, 2.96, 3.116], [-4.154, 0.0, 5.193], [-6.231, 1.363, 5.193], [-8.308, 0.0, 5.193], [-2.077, 1.363, 5.193], [-4.15, 4.486, 7.173], [-0.011, 4.54, 7.239], [-2.066, 2.896, 7.319], [-6.269, 2.899, 7.358], [-4.19, 5.926, 9.096], [-8.308, 5.669, 9.399], [-6.172, 1.42, 9.605], [-1.989, 1.462, 9.581], [-4.395, 4.411, 11.064], [-1.646, 3.943, 11.14], [-3.77, 1.332, 11.694], [-7.013, 5.982, 11.783], [-7.422, 3.501, 13.164], [-2.078, 2.64, 13.482], [-1.544, 5.744, 13.546], [-4.314, 4.317, 13.669], [-5.5, 1.055, 13.743], [-7.961, 1.345, 14.536], [-3.548, 1.398, 15.583], [-6.208, 2.7, 15.625], [-6.48, 5.447, 15.864], [-0.999, 3.507, 15.854], [-1.017, 6.236, 16.23], [-3.613, 4.521, 16.202], [-5.018, 3.364, 18.004], [-2.348, 5.455, 18.344], [-7.783, 1.632, 17.946], [-4.87, 0.549, 17.918], [-2.351, 2.346, 17.931], [-8.054, 4.591, 17.984], [-3.71, 1.616, 20.385], [-0.902, 3.342, 20.217], [-6.471, 5.454, 19.992], [-3.918, 4.486, 20.403], [-0.738, 0.478, 20.298], [-6.347, 2.635, 20.364]]}, "structure_relaxed_in_r2scan": {"lattice_angstrom": [[0.0, 5.92, 0.0], [-8.308, 0.0, 0.0], [-3.204, 0.366, 37.353]], "species": ["Cu", "Cu", "Sc", "Cu", "Sc", "Sc", "Cu", "Sc", "As", "Ga", "Sc", "Ga", "As", "Sc", "As", "Sc", "As", "Sc", "In", "In", "Ga", "As", "Ga", "As", "As", "In", "As", "In", "Ga", "As", "Ga", "As", "As", "In", "As", "In", "Ga", "As", "Ga", "As", "As", "In", "As", "In", "Ga", "As", "Ga", "As", "As", "As", "In", "In", "Ga", "Ga", "As", "As", "As", "Sc", "Sc", "Sc", "In", "As", "In", "Sc", "As", "Cu", "Sc", "Cu", "Sc", "Sc", "Cu", "Cu", "Sc", "Sc", "Sc", "Cu", "Cu", "Cu", "Sc", "Sc", "Sc", "Cu", "Cu", "Cu"], "cartesian_positions_angstrom": [[-2.09, 5.97, -15.259], [-4.508, 4.144, -15.185], [-4.541, 1.223, -14.917], [-7.386, 2.09, -14.839], [-7.24, 4.952, -14.965], [-1.95, 3.327, -14.623], [-5.65, 3.059, -13.142], [-1.122, 0.702, -12.998], [-6.436, 0.626, -12.951], [-8.037, 3.108, -12.705], [-4.205, 5.106, -12.372], [-3.468, 2.159, -12.261], [-1.756, 4.397, -11.772], [-7.442, 5.1, -10.867], [-8.443, 1.672, -10.529], [-5.76, 1.992, -10.459], [-5.036, 5.278, -9.707], [-2.41, 6.237, -9.79], [-3.298, 3.235, -9.415], [-0.625, 3.518, -8.487], [-8.124, 5.905, -7.296], [-6.286, 1.668, -7.498], [-4.346, 6.036, -7.234], [-1.983, 1.266, -7.258], [-4.154, 4.557, -5.193], [-6.231, 2.96, -5.193], [-8.308, 4.557, -5.193], [-2.077, 2.96, -5.193], [-4.154, 0.0, -3.116], [-6.231, 1.363, -3.116], [-8.308, 0.0, -3.116], [-2.077, 1.363, -3.116], [-4.154, 4.557, -1.038], [-6.231, 2.96, -1.038], [-8.308, 4.557, -1.038], [-2.077, 2.96, -1.038], [-4.154, 0.0, 1.038], [-6.231, 1.363, 1.038], [-8.308, 0.0, 1.038], [-2.077, 1.363, 1.038], [-4.154, 4.557, 3.116], [-6.231, 2.96, 3.116], [-8.308, 4.557, 3.116], [-2.077, 2.96, 3.116], [-4.154, 0.0, 5.193], [-6.231, 1.363, 5.193], [-8.308, 0.0, 5.193], [-2.077, 1.363, 5.193], [-4.159, 4.496, 7.166], [-0.011, 4.568, 7.242], [-2.06, 2.924, 7.311], [-6.276, 2.912, 7.361], [-4.209, 5.942, 9.101], [-8.365, 5.743, 9.417], [-6.168, 1.466, 9.607], [-2.013, 1.501, 9.543], [-4.343, 4.407, 11.052], [-1.594, 3.912, 11.141], [-3.745, 1.354, 11.747], [-6.764, 5.783, 11.696], [-7.388, 3.59, 13.301], [-2.007, 2.584, 13.475], [-1.531, 5.699, 13.555], [-4.288, 4.302, 13.708], [-5.53, 1.053, 13.736], [-8.013, 1.396, 14.536], [-3.572, 1.396, 15.597], [-6.23, 2.664, 15.645], [-6.522, 5.43, 15.853], [-1.032, 3.499, 15.888], [-1.034, 6.22, 16.219], [-3.624, 4.523, 16.214], [-5.023, 3.342, 18.005], [-2.343, 5.454, 18.336], [-7.825, 1.605, 17.961], [-4.856, 0.511, 17.918], [-2.375, 2.318, 17.9], [-8.092, 4.64, 17.986], [-3.719, 1.604, 20.367], [-0.891, 3.335, 20.218], [-6.478, 5.424, 20.004], [-3.943, 4.488, 20.409], [-0.692, 0.419, 20.277], [-6.35, 2.608, 20.415]]}}, {"contact_face": "(210)", "contact_strains_percent": [5.1, -0.1], "area_angstrom2": 73.8, "formula": "As40Cu24Ga20In18Sc30", "electron_barrier_eV": -0.02, "hole_barrier_eV": 0.54, "interface_energy_J_per_m2": -1.07, "k_mesh": [4, 4, 1], "largest_force_eV_per_angstrom": 0.037, "relaxation_settled": true, "thickest_mixed_layer_angstrom": 4.4, "contact_atoms": 54, "contact_atoms_over_3.6_angstrom_from_the_semiconductors": 19, "structure_from_the_learned_potential": {"lattice_angstrom": [[4.154, 5.92, 0.0], [-8.308, 5.92, 0.0], [4.722, 0.214, 39.211]], "species": ["Sc", "Sc", "Sc", "Cu", "Cu", "Cu", "Cu", "Sc", "Sc", "Cu", "Ga", "As", "Cu", "Sc", "Sc", "As", "As", "Sc", "Ga", "Sc", "Sc", "Ga", "As", "In", "Sc", "In", "As", "As", "In", "Ga", "Ga", "As", "Ga", "As", "As", "As", "In", "As", "In", "As", "In", "Ga", "As", "Ga", "As", "Ga", "As", "As", "In", "As", "In", "As", "In", "Ga", "As", "Ga", "As", "Ga", "As", "As", "In", "As", "In", "As", "In", "Ga", "As", "Ga", "As", "Ga", "As", "As", "As", "As", "In", "In", "In", "Ga", "Ga", "Ga", "As", "As", "As", "As", "In", "As", "As", "In", "In", "Sc", "Sc", "Ga", "As", "Sc", "As", "As", "Sc", "As", "Cu", "Cu", "Ga", "Cu", "Sc", "Sc", "Sc", "Cu", "Cu", "Cu", "Sc", "Sc", "Sc", "Cu", "Cu", "Cu", "Sc", "Sc", "Sc", "Cu", "Cu", "Cu", "Sc", "Sc", "Sc", "Cu", "Cu", "Cu", "Sc", "Sc", "Sc", "Cu", "Cu", "Cu"], "cartesian_positions_angstrom": [[-6.331, 6.784, -16.149], [-0.418, 3.164, -16.019], [-3.598, 4.925, -15.625], [1.748, 4.76, -15.35], [-3.818, 7.722, -15.35], [-0.732, 5.739, -15.309], [-1.423, 8.784, -14.917], [-3.902, 10.468, -14.519], [1.336, 7.393, -14.481], [0.151, 1.325, -14.091], [-6.021, 8.545, -14.162], [-1.843, 4.002, -13.765], [-4.832, 6.527, -13.351], [0.606, 4.524, -12.863], [-2.008, 6.859, -13.023], [-2.212, 9.596, -12.559], [2.874, 6.014, -12.552], [-3.802, 4.066, -11.949], [0.564, 7.125, -11.629], [-4.861, 9.308, -11.73], [-7.032, 6.167, -11.482], [-3.988, 6.701, -10.971], [0.742, 2.796, -10.846], [-0.383, 5.154, -9.826], [-2.107, 8.742, -9.785], [-2.175, 2.694, -9.727], [-4.352, 4.689, -9.382], [-3.948, 10.581, -9.35], [-5.531, 8.374, -9.153], [-0.071, 5.952, -7.249], [-4.255, 11.831, -7.251], [-2.09, 7.419, -7.42], [-4.047, 5.907, -7.201], [2.036, 7.343, -7.374], [-6.217, 7.122, -7.083], [-4.154, 4.557, -5.193], [-2.077, 8.88, -5.193], [-4.154, 10.478, -5.193], [-6.231, 8.88, -5.193], [0.0, 4.557, -5.193], [-2.077, 2.96, -5.193], [-4.154, 5.92, -3.116], [-2.077, 7.283, -3.116], [-8.308, 5.92, -3.116], [-6.231, 7.283, -3.116], [0.0, 5.92, -3.116], [2.077, 7.283, -3.116], [-4.154, 4.557, -1.038], [-2.077, 8.88, -1.038], [-4.154, 10.478, -1.038], [-6.231, 8.88, -1.038], [0.0, 4.557, -1.038], [-2.077, 2.96, -1.038], [-4.154, 5.92, 1.038], [-2.077, 7.283, 1.038], [-8.308, 5.92, 1.038], [-6.231, 7.283, 1.038], [0.0, 5.92, 1.038], [2.077, 7.283, 1.038], [-4.154, 4.557, 3.116], [-2.077, 8.88, 3.116], [-4.154, 10.478, 3.116], [-6.231, 8.88, 3.116], [0.0, 4.557, 3.116], [-2.077, 2.96, 3.116], [-4.154, 5.92, 5.193], [-2.077, 7.283, 5.193], [-8.308, 5.92, 5.193], [-6.231, 7.283, 5.193], [0.0, 5.92, 5.193], [2.077, 7.283, 5.193], [-4.159, 10.451, 7.179], [-4.195, 4.571, 7.284], [0.019, 4.505, 7.268], [-2.084, 8.868, 7.251], [-2.109, 2.981, 7.281], [-6.22, 8.806, 7.368], [-4.062, 11.893, 9.126], [-4.302, 5.94, 9.344], [0.075, 5.82, 9.347], [-2.071, 7.095, 9.23], [2.095, 7.262, 9.347], [-6.257, 7.45, 9.668], [-4.195, 10.338, 10.998], [-2.119, 8.791, 11.123], [-4.212, 4.524, 11.432], [-0.074, 4.617, 11.563], [-2.305, 2.419, 11.736], [-8.066, 6.632, 12.42], [2.098, 3.144, 12.215], [-2.23, 5.25, 13.054], [0.485, 6.078, 13.629], [-2.53, 7.877, 13.642], [-5.672, 4.456, 13.834], [-5.81, 7.13, 14.284], [-5.402, 10.954, 14.16], [-1.579, 1.862, 14.643], [-3.403, 3.844, 15.15], [-3.695, 6.395, 15.404], [-0.995, 4.672, 15.559], [0.913, 2.598, 15.729], [-7.508, 5.691, 15.471], [-4.239, 9.037, 15.646], [-0.986, 7.497, 15.783], [1.433, 5.313, 16.384], [-0.474, 0.806, 17.196], [-5.955, 4.074, 16.886], [-2.872, 2.029, 17.23], [-3.184, 4.936, 17.603], [-5.88, 6.802, 17.388], [-0.563, 3.236, 17.899], [-3.134, 7.657, 17.81], [-6.171, 9.356, 18.14], [-0.671, 5.94, 18.062], [-3.652, 10.448, 18.666], [2.038, 6.494, 19.242], [-0.776, 8.437, 19.026], [-5.181, 5.182, 19.512], [-7.675, 7.444, 19.566], [-2.41, 3.304, 19.926], [-5.075, 8.126, 20.288], [0.325, 4.265, 20.549], [-2.525, 6.097, 20.327], [-2.591, 8.995, 20.874], [-5.411, 10.84, 21.419], [0.386, 6.956, 21.316], [-6.901, 5.841, 21.575], [-1.229, 1.764, 22.045], [-4.298, 3.779, 21.894], [-4.386, 6.584, 22.695], [-6.773, 8.557, 22.238], [-1.724, 4.419, 22.39]]}, "structure_relaxed_in_r2scan": {"lattice_angstrom": [[4.154, 5.92, 0.0], [-8.308, 5.92, 0.0], [4.777, 0.192, 39.167]], "species": ["Sc", "Sc", "Sc", "Cu", "Cu", "Cu", "Cu", "Sc", "Sc", "Cu", "Ga", "As", "Cu", "Sc", "Sc", "As", "As", "Sc", "Ga", "Sc", "Sc", "Ga", "As", "In", "Sc", "In", "As", "As", "In", "Ga", "Ga", "As", "Ga", "As", "As", "As", "In", "As", "In", "As", "In", "Ga", "As", "Ga", "As", "Ga", "As", "As", "In", "As", "In", "As", "In", "Ga", "As", "Ga", "As", "Ga", "As", "As", "In", "As", "In", "As", "In", "Ga", "As", "Ga", "As", "Ga", "As", "As", "As", "As", "In", "In", "In", "Ga", "Ga", "Ga", "As", "As", "As", "As", "In", "As", "As", "In", "In", "Sc", "Sc", "Ga", "As", "Sc", "As", "As", "Sc", "As", "Cu", "Cu", "Ga", "Cu", "Sc", "Sc", "Sc", "Cu", "Cu", "Cu", "Sc", "Sc", "Sc", "Cu", "Cu", "Cu", "Sc", "Sc", "Sc", "Cu", "Cu", "Cu", "Sc", "Sc", "Sc", "Cu", "Cu", "Cu", "Sc", "Sc", "Sc", "Cu", "Cu", "Cu"], "cartesian_positions_angstrom": [[-6.354, 6.822, -16.163], [-0.436, 3.231, -15.936], [-3.603, 4.982, -15.616], [1.753, 4.864, -15.305], [-3.825, 7.743, -15.341], [-0.692, 5.858, -15.312], [-1.326, 8.686, -14.994], [-3.83, 10.542, -14.512], [1.444, 7.444, -14.341], [0.281, 1.355, -14.014], [-5.983, 8.646, -14.237], [-1.853, 4.136, -13.725], [-4.998, 6.496, -13.402], [0.643, 4.609, -12.826], [-2.089, 6.932, -13.009], [-2.122, 9.658, -12.627], [2.962, 5.999, -12.512], [-3.752, 4.04, -11.859], [0.367, 7.146, -11.513], [-4.786, 9.282, -11.757], [-6.983, 6.122, -11.359], [-4.014, 6.726, -10.959], [0.82, 2.796, -10.949], [-0.434, 5.055, -9.846], [-2.046, 8.659, -9.814], [-2.289, 2.703, -9.645], [-4.502, 4.787, -9.394], [-3.923, 10.492, -9.316], [-5.568, 8.411, -9.16], [-0.074, 5.873, -7.312], [-4.24, 11.828, -7.265], [-2.083, 7.382, -7.396], [-4.072, 5.923, -7.207], [2.022, 7.299, -7.343], [-6.231, 7.14, -7.088], [-4.154, 4.557, -5.193], [-2.077, 8.88, -5.193], [-4.154, 10.478, -5.193], [-6.231, 8.88, -5.193], [0.0, 4.557, -5.193], [-2.077, 2.96, -5.193], [-4.154, 5.92, -3.116], [-2.077, 7.283, -3.116], [-8.308, 5.92, -3.116], [-6.231, 7.283, -3.116], [0.0, 5.92, -3.116], [2.077, 7.283, -3.116], [-4.154, 4.557, -1.038], [-2.077, 8.88, -1.038], [-4.154, 10.478, -1.038], [-6.231, 8.88, -1.038], [0.0, 4.557, -1.038], [-2.077, 2.96, -1.038], [-4.154, 5.92, 1.038], [-2.077, 7.283, 1.038], [-8.308, 5.92, 1.038], [-6.231, 7.283, 1.038], [0.0, 5.92, 1.038], [2.077, 7.283, 1.038], [-4.154, 4.557, 3.116], [-2.077, 8.88, 3.116], [-4.154, 10.478, 3.116], [-6.231, 8.88, 3.116], [0.0, 4.557, 3.116], [-2.077, 2.96, 3.116], [-4.154, 5.92, 5.193], [-2.077, 7.283, 5.193], [-8.308, 5.92, 5.193], [-6.231, 7.283, 5.193], [0.0, 5.92, 5.193], [2.077, 7.283, 5.193], [-4.172, 10.46, 7.183], [-4.202, 4.573, 7.275], [0.013, 4.514, 7.257], [-2.098, 8.875, 7.251], [-2.112, 2.98, 7.29], [-6.232, 8.808, 7.371], [-4.071, 11.904, 9.146], [-4.324, 5.949, 9.342], [0.068, 5.845, 9.345], [-2.093, 7.101, 9.21], [2.092, 7.278, 9.352], [-6.268, 7.471, 9.665], [-4.2, 10.35, 11.02], [-2.145, 8.782, 11.117], [-4.236, 4.513, 11.401], [-0.097, 4.698, 11.576], [-2.258, 2.462, 11.751], [-8.03, 6.659, 12.427], [2.053, 3.224, 12.307], [-2.298, 5.231, 13.059], [0.409, 6.07, 13.687], [-2.492, 7.844, 13.633], [-5.671, 4.438, 13.8], [-5.755, 7.123, 14.244], [-5.367, 10.986, 14.162], [-1.593, 1.873, 14.637], [-3.466, 3.822, 15.174], [-3.711, 6.357, 15.439], [-1.045, 4.651, 15.565], [0.923, 2.544, 15.683], [-7.471, 5.687, 15.449], [-4.215, 9.034, 15.636], [-1.047, 7.465, 15.822], [1.381, 5.307, 16.334], [-0.468, 0.764, 17.16], [-5.897, 4.075, 16.861], [-2.863, 2.004, 17.232], [-3.128, 4.901, 17.634], [-5.846, 6.796, 17.385], [-0.511, 3.178, 17.878], [-3.111, 7.671, 17.76], [-6.092, 9.343, 18.054], [-0.644, 5.922, 18.022], [-3.587, 10.428, 18.642], [2.038, 6.426, 19.181], [-0.758, 8.4, 19.04], [-5.15, 5.154, 19.472], [-7.668, 7.405, 19.557], [-2.392, 3.254, 19.911], [-5.124, 8.165, 20.318], [0.331, 4.262, 20.556], [-2.557, 6.085, 20.326], [-2.611, 8.992, 20.89], [-5.388, 10.836, 21.465], [0.468, 6.979, 21.33], [-6.839, 5.821, 21.577], [-1.187, 1.732, 21.963], [-4.264, 3.793, 21.892], [-4.347, 6.644, 22.737], [-6.817, 8.529, 22.326], [-1.702, 4.383, 22.349]]}}, {"contact_face": "(100)", "contact_strains_percent": [5.1, -0.7], "area_angstrom2": 98.4, "formula": "As52Cu36Ga24In25Sc48", "electron_barrier_eV": -0.09, "hole_barrier_eV": 0.61, "interface_energy_J_per_m2": -0.95, "rough_electron_barriers_at_the_semiconductors_upper_and_lower_faces_from_the_field_in_its_middle_eV": [0.09, -0.27], "depth_of_the_deepest_atom_whose_bonding_differs_from_the_bulks_angstrom": 4.2, "k_mesh": [4, 4, 1], "largest_force_eV_per_angstrom": 0.083, "relaxation_settled": true, "thickest_mixed_layer_angstrom": 5.2, "contact_atoms": 84, "contact_atoms_over_3.6_angstrom_from_the_semiconductors": 35, "structure_from_the_learned_potential": {"lattice_angstrom": [[8.308, 5.92, 0.0], [-8.308, 5.92, 0.0], [-6.627, 0.461, 40.574]], "species": ["Sc", "Sc", "Sc", "Sc", "Sc", "Sc", "Sc", "Sc", "Sc", "Cu", "Cu", "Cu", "Cu", "Cu", "Cu", "Cu", "Cu", "Cu", "As", "As", "Sc", "As", "Sc", "As", "Sc", "Sc", "Sc", "Sc", "As", "Sc", "As", "In", "Sc", "In", "Sc", "As", "Ga", "Sc", "As", "Ga", "Ga", "As", "In", "Ga", "As", "In", "As", "As", "In", "In", "As", "In", "Ga", "Ga", "As", "Ga", "Ga", "As", "As", "As", "As", "In", "As", "In", "As", "In", "As", "In", "Ga", "As", "Ga", "As", "Ga", "As", "Ga", "As", "As", "In", "As", "In", "As", "In", "As", "In", "Ga", "As", "Ga", "As", "Ga", "As", "Ga", "As", "As", "In", "As", "In", "As", "In", "As", "In", "Ga", "As", "Ga", "As", "Ga", "As", "Ga", "As", "As", "As", "As", "As", "In", "In", "In", "In", "In", "Sc", "Ga", "Ga", "Sc", "In", "Ga", "Sc", "Sc", "As", "As", "Ga", "As", "As", "As", "Sc", "Sc", "Sc", "Sc", "Cu", "Sc", "Sc", "Sc", "As", "Cu", "Cu", "As", "Cu", "Cu", "Cu", "Cu", "Cu", "Cu", "Sc", "Sc", "Sc", "Sc", "Sc", "Sc", "Sc", "Sc", "Sc", "Cu", "Cu", "Cu", "Cu", "Cu", "Cu", "Cu", "Cu", "Cu", "Sc", "Sc", "Sc", "Sc", "Sc", "Sc", "Sc", "Sc", "Sc", "Cu", "Cu", "Cu", "Cu", "Cu", "Cu", "Cu", "Cu", "Cu"], "cartesian_positions_angstrom": [[-1.346, 7.113, -18.708], [6.263, 5.583, -18.814], [-3.963, 9.108, -18.536], [1.713, 5.033, -18.519], [-0.275, 2.563, -18.318], [3.325, 7.862, -18.349], [0.71, 9.771, -18.384], [-2.99, 4.5, -18.12], [-5.878, 6.629, -17.913], [5.727, 7.542, -17.29], [0.872, 7.246, -17.354], [4.02, 5.486, -17.238], [-1.589, 9.354, -17.178], [8.074, 6.103, -17.146], [-0.457, 5.084, -17.095], [-3.44, 7.325, -16.779], [-5.469, 4.214, -16.661], [2.886, 3.155, -16.232], [0.887, 1.741, -15.583], [-3.488, 5.098, -15.476], [-1.032, 7.186, -15.441], [4.673, 6.998, -15.209], [-1.621, 3.039, -15.343], [1.322, 8.642, -15.353], [2.192, 6.059, -15.328], [5.198, 4.161, -15.208], [0.218, 10.98, -14.811], [-4.973, 6.987, -14.253], [0.206, 4.979, -13.941], [3.405, 9.122, -13.697], [-2.47, 8.141, -13.43], [2.933, 3.915, -13.248], [-2.206, 5.345, -13.091], [6.285, 6.061, -12.903], [0.138, 2.431, -12.966], [-2.472, 2.786, -12.304], [-7.367, 5.55, -12.205], [-0.168, 8.896, -11.952], [2.21, 7.454, -11.676], [3.998, 5.624, -11.504], [0.123, 6.007, -11.429], [2.224, 1.788, -11.561], [-4.484, 5.498, -11.385], [-2.227, 7.141, -11.112], [0.074, 10.541, -9.631], [-2.075, 3.04, -9.556], [0.05, 4.608, -9.375], [4.162, 4.652, -9.257], [-2.084, 8.994, -9.322], [2.019, 8.747, -9.306], [-4.25, 4.408, -9.054], [2.129, 3.043, -9.191], [-0.017, 11.796, -7.332], [-0.029, 5.902, -7.237], [6.27, 7.326, -7.425], [4.179, 5.986, -7.206], [-4.138, 5.964, -7.179], [-2.062, 7.324, -7.287], [-6.246, 7.243, -7.264], [2.038, 7.229, -7.226], [-4.154, 4.557, -5.193], [2.077, 8.88, -5.193], [0.0, 10.478, -5.193], [-2.077, 8.88, -5.193], [0.0, 4.557, -5.193], [-2.077, 2.96, -5.193], [4.154, 4.557, -5.193], [2.077, 2.96, -5.193], [-4.154, 5.92, -3.116], [2.077, 7.283, -3.116], [-8.308, 5.92, -3.116], [-2.077, 7.283, -3.116], [0.0, 5.92, -3.116], [6.231, 7.283, -3.116], [4.154, 5.92, -3.116], [-6.231, 7.283, -3.116], [-4.154, 4.557, -1.038], [2.077, 8.88, -1.038], [0.0, 10.478, -1.038], [-2.077, 8.88, -1.038], [0.0, 4.557, -1.038], [-2.077, 2.96, -1.038], [4.154, 4.557, -1.038], [2.077, 2.96, -1.038], [-4.154, 5.92, 1.038], [2.077, 7.283, 1.038], [-8.308, 5.92, 1.038], [-2.077, 7.283, 1.038], [0.0, 5.92, 1.038], [6.231, 7.283, 1.038], [4.154, 5.92, 1.038], [-6.231, 7.283, 1.038], [-4.154, 4.557, 3.116], [2.077, 8.88, 3.116], [0.0, 10.478, 3.116], [-2.077, 8.88, 3.116], [0.0, 4.557, 3.116], [-2.077, 2.96, 3.116], [4.154, 4.557, 3.116], [2.077, 2.96, 3.116], [-4.154, 5.92, 5.193], [2.077, 7.283, 5.193], [-8.308, 5.92, 5.193], [-2.077, 7.283, 5.193], [0.0, 5.92, 5.193], [6.231, 7.283, 5.193], [4.154, 5.92, 5.193], [-6.231, 7.283, 5.193], [-0.098, 10.091, 6.876], [4.188, 4.634, 7.259], [-3.915, 4.472, 7.204], [-0.059, 4.666, 7.345], [2.021, 8.629, 7.435], [2.091, 2.981, 7.431], [-1.863, 2.496, 7.544], [-2.296, 8.554, 7.515], [7.14, 5.506, 8.746], [3.943, 6.643, 9.014], [0.219, 6.677, 8.898], [-5.345, 4.751, 9.178], [-2.227, 4.806, 9.381], [2.517, 2.943, 10.282], [-1.68, 8.44, 10.275], [1.331, 8.801, 10.397], [6.56, 7.433, 10.676], [1.996, 6.048, 10.636], [4.268, 8.919, 10.735], [5.151, 4.783, 10.8], [-7.718, 5.902, 10.902], [-0.345, 3.784, 11.091], [-3.016, 6.402, 11.4], [-0.302, 6.479, 12.177], [-5.393, 5.214, 12.23], [3.755, 6.839, 12.534], [-0.962, 10.506, 12.64], [1.793, 4.536, 12.57], [-3.857, 8.637, 12.626], [0.665, 1.887, 12.741], [-2.416, 3.8, 12.776], [1.32, 8.789, 13.097], [6.367, 7.16, 14.01], [-2.752, 6.338, 13.928], [4.94, 4.88, 14.224], [-0.049, 4.219, 14.173], [-5.529, 7.488, 14.384], [-0.951, 8.348, 14.343], [3.733, 9.045, 14.363], [1.622, 6.542, 14.356], [1.06, 11.426, 14.494], [2.408, 4.216, 15.372], [-4.776, 5.494, 15.741], [-2.27, 3.501, 15.822], [-3.196, 8.34, 15.806], [0.381, 1.742, 15.788], [1.368, 8.86, 15.819], [-0.67, 6.162, 15.785], [4.163, 6.887, 15.918], [-1.237, 10.916, 15.97], [-0.946, 8.538, 17.336], [1.141, 11.237, 17.261], [-5.541, 7.796, 17.215], [1.785, 6.428, 17.141], [3.707, 9.186, 17.43], [-2.749, 6.027, 17.539], [4.782, 4.712, 17.488], [6.382, 7.165, 17.47], [0.164, 4.017, 17.348], [1.376, 8.903, 19.004], [-5.027, 5.6, 18.955], [-3.216, 8.322, 19.009], [4.142, 6.902, 19.102], [-2.229, 3.641, 18.946], [-0.357, 6.291, 18.845], [-1.329, 10.865, 19.168], [0.499, 1.611, 18.841], [2.422, 4.267, 18.843], [-0.96, 8.527, 20.689], [1.037, 11.16, 20.61], [-5.551, 7.888, 20.578], [2.031, 6.683, 20.741], [3.662, 9.095, 20.544], [-2.731, 6.102, 20.484], [4.715, 4.832, 20.866], [6.235, 7.153, 20.738], [0.196, 3.878, 20.345]]}, "structure_relaxed_in_r2scan": {"lattice_angstrom": [[8.308, 5.92, 0.0], [-8.308, 5.92, 0.0], [-6.595, 0.491, 40.591]], "species": ["Sc", "Sc", "Sc", "Sc", "Sc", "Sc", "Sc", "Sc", "Sc", "Cu", "Cu", "Cu", "Cu", "Cu", "Cu", "Cu", "Cu", "Cu", "As", "As", "Sc", "As", "Sc", "As", "Sc", "Sc", "Sc", "Sc", "As", "Sc", "As", "In", "Sc", "In", "Sc", "As", "Ga", "Sc", "As", "Ga", "Ga", "As", "In", "Ga", "As", "In", "As", "As", "In", "In", "As", "In", "Ga", "Ga", "As", "Ga", "Ga", "As", "As", "As", "As", "In", "As", "In", "As", "In", "As", "In", "Ga", "As", "Ga", "As", "Ga", "As", "Ga", "As", "As", "In", "As", "In", "As", "In", "As", "In", "Ga", "As", "Ga", "As", "Ga", "As", "Ga", "As", "As", "In", "As", "In", "As", "In", "As", "In", "Ga", "As", "Ga", "As", "Ga", "As", "Ga", "As", "As", "As", "As", "As", "In", "In", "In", "In", "In", "Sc", "Ga", "Ga", "Sc", "In", "Ga", "Sc", "Sc", "As", "As", "Ga", "As", "As", "As", "Sc", "Sc", "Sc", "Sc", "Cu", "Sc", "Sc", "Sc", "As", "Cu", "Cu", "As", "Cu", "Cu", "Cu", "Cu", "Cu", "Cu", "Sc", "Sc", "Sc", "Sc", "Sc", "Sc", "Sc", "Sc", "Sc", "Cu", "Cu", "Cu", "Cu", "Cu", "Cu", "Cu", "Cu", "Cu", "Sc", "Sc", "Sc", "Sc", "Sc", "Sc", "Sc", "Sc", "Sc", "Cu", "Cu", "Cu", "Cu", "Cu", "Cu", "Cu", "Cu", "Cu"], "cartesian_positions_angstrom": [[-1.335, 7.116, -18.742], [6.221, 5.574, -18.766], [-3.955, 9.096, -18.543], [1.689, 5.001, -18.536], [-0.332, 2.532, -18.391], [3.279, 7.869, -18.423], [0.72, 9.734, -18.429], [-3.016, 4.499, -18.211], [-5.894, 6.65, -18.051], [5.618, 7.565, -17.288], [0.909, 7.154, -17.368], [3.919, 5.498, -17.25], [-1.563, 9.331, -17.209], [8.167, 6.057, -17.237], [-0.509, 5.043, -17.12], [-3.433, 7.292, -16.837], [-5.449, 4.297, -16.704], [2.849, 3.18, -16.276], [0.785, 1.798, -15.729], [-3.436, 5.111, -15.504], [-0.965, 7.208, -15.468], [4.704, 6.936, -15.174], [-1.663, 3.042, -15.367], [1.434, 8.616, -15.495], [2.204, 6.015, -15.288], [5.164, 4.12, -15.283], [0.2, 10.899, -14.919], [-5.103, 6.949, -14.443], [0.218, 4.956, -13.89], [3.359, 9.217, -13.671], [-2.367, 8.224, -13.435], [3.014, 3.817, -13.192], [-2.196, 5.371, -13.124], [6.343, 5.996, -12.88], [0.205, 2.302, -13.113], [-2.421, 2.77, -12.346], [-6.768, 5.4, -12.717], [-0.124, 9.152, -11.822], [2.174, 7.499, -11.649], [4.02, 5.665, -11.531], [0.133, 6.051, -11.45], [2.182, 1.793, -11.548], [-4.387, 5.646, -11.299], [-2.144, 7.2, -11.123], [0.007, 10.591, -9.527], [-2.08, 3.064, -9.578], [0.036, 4.636, -9.379], [4.15, 4.649, -9.262], [-2.083, 8.987, -9.252], [1.966, 8.784, -9.291], [-4.266, 4.405, -9.039], [2.11, 3.058, -9.191], [-0.045, 11.79, -7.308], [-0.033, 5.903, -7.246], [6.263, 7.347, -7.418], [4.18, 5.985, -7.225], [-4.161, 5.963, -7.181], [-2.083, 7.294, -7.25], [-6.27, 7.244, -7.26], [2.036, 7.235, -7.224], [-4.154, 4.557, -5.193], [2.077, 8.88, -5.193], [0.0, 10.478, -5.193], [-2.077, 8.88, -5.193], [0.0, 4.557, -5.193], [-2.077, 2.96, -5.193], [4.154, 4.557, -5.193], [2.077, 2.96, -5.193], [-4.154, 5.92, -3.116], [2.077, 7.283, -3.116], [-8.308, 5.92, -3.116], [-2.077, 7.283, -3.116], [0.0, 5.92, -3.116], [6.231, 7.283, -3.116], [4.154, 5.92, -3.116], [-6.231, 7.283, -3.116], [-4.154, 4.557, -1.038], [2.077, 8.88, -1.038], [0.0, 10.478, -1.038], [-2.077, 8.88, -1.038], [0.0, 4.557, -1.038], [-2.077, 2.96, -1.038], [4.154, 4.557, -1.038], [2.077, 2.96, -1.038], [-4.154, 5.92, 1.038], [2.077, 7.283, 1.038], [-8.308, 5.92, 1.038], [-2.077, 7.283, 1.038], [0.0, 5.92, 1.038], [6.231, 7.283, 1.038], [4.154, 5.92, 1.038], [-6.231, 7.283, 1.038], [-4.154, 4.557, 3.116], [2.077, 8.88, 3.116], [0.0, 10.478, 3.116], [-2.077, 8.88, 3.116], [0.0, 4.557, 3.116], [-2.077, 2.96, 3.116], [4.154, 4.557, 3.116], [2.077, 2.96, 3.116], [-4.154, 5.92, 5.193], [2.077, 7.283, 5.193], [-8.308, 5.92, 5.193], [-2.077, 7.283, 5.193], [0.0, 5.92, 5.193], [6.231, 7.283, 5.193], [4.154, 5.92, 5.193], [-6.231, 7.283, 5.193], [-0.111, 10.073, 6.85], [4.152, 4.633, 7.229], [-3.92, 4.491, 7.211], [-0.068, 4.663, 7.347], [2.044, 8.662, 7.44], [2.066, 2.969, 7.444], [-1.895, 2.5, 7.552], [-2.327, 8.548, 7.519], [7.083, 5.479, 8.728], [3.902, 6.615, 9.056], [0.33, 6.652, 8.839], [-5.342, 4.719, 9.22], [-2.24, 4.755, 9.417], [2.552, 2.973, 10.282], [-1.699, 8.381, 10.244], [1.287, 8.759, 10.398], [6.571, 7.42, 10.686], [1.967, 6.03, 10.698], [4.266, 8.881, 10.784], [5.155, 4.733, 10.778], [-7.73, 5.894, 10.85], [-0.338, 3.773, 11.114], [-3.022, 6.388, 11.395], [-0.325, 6.525, 12.237], [-5.404, 5.229, 12.207], [3.84, 6.718, 12.527], [-0.992, 10.564, 12.623], [1.731, 4.516, 12.59], [-3.88, 8.641, 12.625], [0.641, 1.85, 12.748], [-2.417, 3.788, 12.796], [1.295, 8.816, 13.14], [6.393, 7.144, 13.911], [-2.716, 6.399, 13.902], [4.937, 4.819, 14.282], [-0.054, 4.19, 14.199], [-5.515, 7.462, 14.344], [-0.919, 8.378, 14.39], [3.678, 9.063, 14.318], [1.653, 6.542, 14.379], [1.089, 11.361, 14.47], [2.397, 4.206, 15.428], [-4.753, 5.494, 15.716], [-2.278, 3.48, 15.823], [-3.19, 8.327, 15.794], [0.396, 1.695, 15.784], [1.405, 8.845, 15.862], [-0.674, 6.166, 15.775], [4.191, 6.919, 15.874], [-1.203, 10.923, 15.97], [-0.954, 8.503, 17.245], [1.212, 11.267, 17.197], [-5.56, 7.762, 17.18], [1.795, 6.378, 17.086], [3.742, 9.201, 17.492], [-2.724, 6.045, 17.562], [4.795, 4.73, 17.428], [6.354, 7.164, 17.516], [0.228, 4.036, 17.33], [1.381, 8.93, 18.986], [-5.027, 5.611, 18.948], [-3.198, 8.332, 18.981], [4.099, 6.907, 19.04], [-2.2, 3.654, 18.95], [-0.311, 6.31, 18.861], [-1.31, 10.867, 19.128], [0.51, 1.605, 18.821], [2.435, 4.226, 18.84], [-0.959, 8.538, 20.718], [1.021, 11.17, 20.611], [-5.524, 7.848, 20.603], [2.011, 6.671, 20.75], [3.681, 9.115, 20.461], [-2.718, 6.145, 20.484], [4.748, 4.881, 20.822], [6.262, 7.153, 20.672], [0.232, 3.926, 20.376]]}}], "notes_on_the_results": {"notes": ["in cell 1 the two interfaces together are rich in the semiconductor's anions, as the search could choose among a face's endings and add atoms; a real contact with fewer to draw on could have another barrier", "at electron barriers under 0.17 eV the Fermi level is inside r²SCAN's own conduction band, whose electrons may hold the barrier up", "in all of its cells the two crystals have mixed, so the interface isn't abrupt: the barrier there is that of the mixed layer found, and not of the contact's own crystal and face, and the interface energy includes the heat of that reaction, as far as this thin cell and short search let it go", "the search could add or remove atoms at the chemical potentials given, as if from a reservoir, and the interface energy includes what that gained; had the two crystals been their only source, with pure elements left over or the alloy's proportions shifted, the same cells would give −0.77 J/m², or less if those elements reacted in turn", "the calculated gap is 0.2 to 0.4 eV narrower than the measured one"]}, "run_times": ["structure search with the learned potential PET-MAD, 5 runs (84 to 185 atoms): 390 to 830 s each on 16 vCPUs (AMD EPYC, Intel Xeon).", "r²SCAN relaxation in our DFT code, 2 runs (180 to 185 atoms): 334 to 369 s each on 60 vCPUs (AMD EPYC).", "r²SCAN single point in our DFT code (180 atoms): 353 s on 60 vCPUs (AMD EPYC).", "r²SCAN relaxation in our DFT code, 2 runs (84 to 132 atoms): 53 to 514 s each on 16 vCPUs (AMD EPYC, Intel Xeon).", "r²SCAN single point in our DFT code (84 atoms): 231 s on 16 vCPUs (Intel Xeon).", "r²SCAN single point in our DFT code, 2 runs (132 to 185 atoms): 212 to 235 s each on 60 vCPUs (AMD EPYC, Intel Xeon)."]}